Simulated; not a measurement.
{"material": "In₀.₃₇₅Al₀.₅Ga₀.₁₂₅N/GaN on GaN(10−10)", "family": "junctions of wurtzite nitrides and oxides", "design": {"substrate": "GaN", "face": "10-10", "first": "In0.375Al0.5Ga0.125N", "second": "GaN"}, "junction": "In₀.₃₇₅Al₀.₅Ga₀.₁₂₅N/GaN on GaN(10−10)", "substrate": "GaN", "face": "10-10", "method": "VASP 6.6.1, with our DFT code for larger cells. Each layer is strained to the substrate's lattice and relaxed in r²SCAN+rVV10. Its band edges are HSE06's, plus the shift that spin–orbit coupling gives the valence edge in r²SCAN. A superlattice of the two, relaxed in r²SCAN, lines them up. An alloy's conduction edge is the centre of its lowest unfolded valley. For the first layer, our DFT code then relaxed the small cell and several random ones of 256 atoms in r²SCAN+rVV10, under the same strain, and calculated their levels in HSE06. The random cells' mean edges take the place of the small cell's. They are lined up with that cell by the mean potential at their atoms. The two programs' energies are matched at the small cell's highest filled and lowest empty levels, and our DFT code's unfolded weights are scaled to match VASP's in the small cell. The superlattice, the spin–orbit shift and the structures that are shown are the small cell's.", "check_against_measurements": {"summary": "Against ten measured wurtzite junctions, all with GaN or ZnO as one side, changes in the barrier for holes were worse than predicting none. That comes from ScAlN on GaN, which missed a second-hand value (Jin et al., 2020, as quoted by Lonergan et al., 2026) by 0.79 eV. Our DFT code gives the same barrier within 0.01, and the cause is unchecked. Scandium was left out of these rules after that was seen. The other nine missed by 0.07 on average, where their measured barriers average only 0.11 and none is over 0.25, so they miss the bar too. Of four barriers for electrons, two came out at about half the measured value, and one at over twice it. Larger barriers are unchecked, and the gaps weren't scored.", "properties": {"barrier for electrons": {"bar": "missed, with only four measured junctions against the six needed, which were 0.18 eV off on barriers that average 0.33", "least_change_taken_as_resolved": "0.35 eV"}, "barrier for holes": {"bar": "missed, with an error in a change of 0.25 eV, or 0.09 without one junction with scandium, where predicting no change has 0.17 and the bar is half of that", "least_change_taken_as_resolved": "0.35 eV"}}, "failed": {"barrier for holes, counting one junction with scandium, which was then left out of the family": "an error in a change of 0.25 eV, against a bar of 0.09 and 0.17 for predicting no change"}}, "limits": "The atoms are at rest and the interfaces abrupt. Each layer is taken as coherent and uniform, whether or not it could be grown so. This method's gaps are mostly too small, by up to about 0.3 eV in cubic III–V compounds, 0.5 in cubic II–VI ones and 0.9 in ZnO, so it can close a narrow gap that is really open. In the first layer, the small cell lines indium up in a chain, which tends to lift and split its top valence levels. That is why the edges are from larger cells. The splitting and the structures that are shown, the superlattice's too, have the chain, and aren't the random alloy's. The random cells' standard errors are only from the scatter between them, and their edges aren't known to have converged with their size. In the first layer, the highest level of some random cells is a tail state with little of Γ's weight, and their band itself lies lower. The check against measurements was made without the larger cells, so it doesn't test that step.", "definition": "A barrier is the step in energy that a carrier meets in passing from the first layer into the second, as the mean of the superlattice's two interfaces. For electrons it is the second layer's conduction edge less the first's, and for holes the first layer's valence edge less the second's.", "barriers_eV": {"HSE06": {"electrons": 0.526, "holes": -0.11}, "HSE06 with spin–orbit coupling": {"electrons": 0.526, "holes": -0.112}}, "alignment_as_calculated": "of type II, with electrons in the first layer and holes in the second, whose edges lie 2.70 eV apart, though its smaller barrier is near enough to zero for the method's error to change the type", "first_layer": {"material": "In0.375Al0.5Ga0.125N", "cell": "one special quasirandom structure of 32 atoms, and 6 random cells of 256 for its edges", "unstrained_a_by_Vegards_law_A": 3.277, "mean_strain_in_plane_percent": -2.34, "strain_along_growth_axis_percent": 2.07, "mean_tensile_stress_in_plane_GPa": -8.1, "mean_bond_lengths_A": {"Al–N": 1.909, "Ga–N": 1.943, "In–N": 2.103}, "band_gap_eV": {"HSE06": 2.809, "HSE06 with spin–orbit coupling": 2.808}, "standard_errors_of_the_random_cells_mean_eV": {"valence_edge": 0.011, "conduction_edge": 0.006, "gap": 0.016}, "small_cells_HSE06_valleys_above_its_own_conduction_edge_eV": {"Γ": [0.0], "U": [2.19, 2.47, 2.19], "M": [2.84, 3.56, 2.84], "K": [3.11]}, "small_cells_r2SCAN_splitting_of_top_two_valence_bands_by_strain_and_its_low_symmetry_eV": 0.413, "small_cells_own_highest_level_above_the_valence_edge_eV": 0.286, "structure_before_relaxing": {"cell_A": [[10.362, 0.0, 0.0], [0.0, 6.364, 0.0], [0.0, -3.182, 5.757]], "symbols": ["In", "N", "Al", "N", "Al", "N", "In", "N", "In", "N", "Al", "N", "Al", "N", "In", "N", "Al", "N", "In", "N", "Al", "N", "Ga", "N", "Al", "N", "In", "N", "Al", "N", "Ga", "N"], "positions_A": [[1.295, 0.0, 1.919], [3.238, 0.0, 1.919], [3.886, 1.591, 0.96], [0.648, 1.591, 0.96], [1.295, -1.591, 4.798], [3.238, -1.591, 4.798], [3.886, 0.0, 3.838], [0.648, 0.0, 3.838], [1.295, 3.182, 1.919], [3.238, 3.182, 1.919], [3.886, 4.773, 0.96], [0.648, 4.773, 0.96], [1.295, 1.591, 4.798], [3.238, 1.591, 4.798], [3.886, 3.182, 3.838], [0.648, 3.182, 3.838], [6.476, 0.0, 1.919], [8.419, 0.0, 1.919], [9.067, 1.591, 0.96], [5.829, 1.591, 0.96], [6.476, -1.591, 4.798], [8.419, -1.591, 4.798], [9.067, 0.0, 3.838], [5.829, 0.0, 3.838], [6.476, 3.182, 1.919], [8.419, 3.182, 1.919], [9.067, 4.773, 0.96], [5.829, 4.773, 0.96], [6.476, 1.591, 4.798], [8.419, 1.591, 4.798], [9.067, 3.182, 3.838], [5.829, 3.182, 3.838]]}, "structure_after_relaxing": {"cell_A": [[10.362, 0.0, 0.0], [0.0, 6.364, 0.0], [0.0, -3.182, 5.793]], "symbols": ["In", "N", "Al", "N", "Al", "N", "In", "N", "In", "N", "Al", "N", "Al", "N", "In", "N", "Al", "N", "In", "N", "Al", "N", "Ga", "N", "Al", "N", "In", "N", "Al", "N", "Ga", "N"], "positions_A": [[1.349, -0.0, 1.953], [3.49, -0.0, 1.8], [3.978, 1.591, 0.916], [0.661, 1.591, 0.809], [1.243, -1.591, 4.866], [3.118, -1.591, 5.034], [3.882, -0.0, 3.894], [0.648, 0.0, 3.985], [1.349, 3.182, 1.953], [3.49, 3.182, 1.8], [3.978, 4.773, 0.916], [0.661, 4.773, 0.809], [1.243, 1.591, 4.866], [3.118, 1.591, 5.034], [3.882, 3.182, 3.894], [0.648, 3.182, 3.985], [6.4, -0.0, 1.938], [8.257, 0.0, 2.095], [8.942, 1.591, 0.941], [5.894, 1.591, 0.896], [6.496, -1.591, 4.793], [8.354, -1.591, 4.722], [9.013, 0.0, 3.852], [5.989, -0.0, 3.852], [6.4, 3.182, 1.938], [8.257, 3.182, 2.095], [8.942, 4.773, 0.941], [5.894, 4.773, 0.896], [6.496, 1.591, 4.793], [8.354, 1.591, 4.722], [9.013, 3.182, 3.852], [5.989, 3.182, 3.852]]}}, "second_layer": {"material": "GaN", "cell": "four atoms", "unstrained_a_by_Vegards_law_A": 3.182, "mean_strain_in_plane_percent": 0.0, "strain_along_growth_axis_percent": -0.0, "mean_tensile_stress_in_plane_GPa": 0.0, "mean_bond_lengths_A": {"Ga–N": 1.947}, "band_gap_eV": {"HSE06": 3.224, "HSE06 with spin–orbit coupling": 3.222}, "HSE06_valleys_above_conduction_edge_eV": {"Γ": [-0.0], "U": [2.18, 2.18, 2.18], "K": [3.11], "M": [3.15, 3.15, 3.15]}, "r2SCAN_splitting_of_top_two_valence_bands_eV": 0.004, "structure_before_relaxing": {"cell_A": [[5.181, 0.0, 0.0], [0.0, 3.182, 0.0], [0.0, -1.591, 2.756]], "symbols": ["Ga", "N", "Ga", "N"], "positions_A": [[1.295, 0.0, 1.837], [3.238, 0.0, 1.837], [3.886, 1.591, 0.919], [0.648, 1.591, 0.919]]}, "structure_after_relaxing": {"cell_A": [[5.181, 0.0, 0.0], [0.0, 3.182, 0.0], [0.0, -1.591, 2.756]], "symbols": ["Ga", "N", "Ga", "N"], "positions_A": [[1.291, 0.0, 1.837], [3.243, 0.0, 1.837], [3.881, 1.591, 0.919], [0.652, 1.591, 0.919]]}}, "superlattice_before_relaxing": {"cell_A": [[10.362, 0.0, 0.0], [0.0, 6.364, 0.0], [0.0, 0.0, 22.609]], "symbols": ["In", "N", "Al", "N", "Al", "N", "In", "N", "In", "N", "Al", "N", "Al", "N", "In", "N", "Al", "N", "In", "N", "Al", "N", "Ga", "N", "Al", "N", "In", "N", "Al", "N", "Ga", "N", "In", "N", "Al", "N", "Al", "N", "In", "N", "In", "N", "Al", "N", "Al", "N", "In", "N", "Al", "N", "In", "N", "Al", "N", "Ga", "N", "Al", "N", "In", "N", "Al", "N", "Ga", "N", "Ga", "N", "Ga", "N", "Ga", "N", "Ga", "N", "Ga", "N", "Ga", "N", "Ga", "N", "Ga", "N", "Ga", "N", "Ga", "N", "Ga", "N", "Ga", "N", "Ga", "N", "Ga", "N", "Ga", "N", "Ga", "N", "Ga", "N", "Ga", "N", "Ga", "N", "Ga", "N", "Ga", "N", "Ga", "N", "Ga", "N", "Ga", "N", "Ga", "N", "Ga", "N", "Ga", "N", "Ga", "N", "Ga", "N", "Ga", "N", "Ga", "N", "Ga", "N"], "positions_A": [[1.349, 6.364, 1.953], [3.49, 6.364, 1.8], [3.978, 1.591, 0.916], [0.661, 1.591, 0.809], [1.243, 4.773, 4.866], [3.118, 4.773, 5.034], [3.882, 6.364, 3.894], [0.648, 0.0, 3.985], [1.349, 3.182, 1.953], [3.49, 3.182, 1.8], [3.978, 4.773, 0.916], [0.661, 4.773, 0.809], [1.243, 1.591, 4.866], [3.118, 1.591, 5.034], [3.882, 3.182, 3.894], [0.648, 3.182, 3.985], [6.4, 6.364, 1.938], [8.257, 0.0, 2.095], [8.942, 1.591, 0.941], [5.894, 1.591, 0.896], [6.496, 4.773, 4.793], [8.354, 4.773, 4.722], [9.013, 0.0, 3.852], [5.989, 6.364, 3.852], [6.4, 3.182, 1.938], [8.257, 3.182, 2.095], [8.942, 4.773, 0.941], [5.894, 4.773, 0.896], [6.496, 1.591, 4.793], [8.354, 1.591, 4.722], [9.013, 3.182, 3.852], [5.989, 3.182, 3.852], [1.349, 3.182, 7.746], [3.49, 3.182, 7.594], [3.978, 4.773, 6.709], [0.661, 4.773, 6.602], [1.243, 1.591, 10.66], [3.118, 1.591, 10.828], [3.882, 3.182, 9.687], [0.648, 3.182, 9.778], [1.349, 6.364, 7.746], [3.49, 6.364, 7.594], [3.978, 1.591, 6.709], [0.661, 1.591, 6.602], [1.243, 4.773, 10.66], [3.118, 4.773, 10.828], [3.882, 6.364, 9.687], [0.648, 0.0, 9.778], [6.4, 3.182, 7.731], [8.257, 3.182, 7.888], [8.942, 4.773, 6.734], [5.894, 4.773, 6.689], [6.496, 1.591, 10.586], [8.354, 1.591, 10.515], [9.013, 3.182, 9.645], [5.989, 3.182, 9.646], [6.4, 6.364, 7.731], [8.257, 0.0, 7.888], [8.942, 1.591, 6.734], [5.894, 1.591, 6.689], [6.496, 4.773, 10.586], [8.354, 4.773, 10.515], [9.013, 0.0, 9.645], [5.989, 6.364, 9.646], [1.291, 0.0, 13.424], [3.243, -0.0, 13.424], [3.881, 1.591, 12.505], [0.652, 1.591, 12.505], [1.291, 4.773, 16.179], [3.243, 4.773, 16.179], [3.881, 6.364, 15.261], [0.652, 0.0, 15.261], [1.291, 3.182, 18.935], [3.243, 3.182, 18.935], [3.881, 4.773, 18.016], [0.652, 4.773, 18.016], [1.291, 1.591, 21.691], [3.243, 1.591, 21.691], [3.881, 3.182, 20.772], [0.652, 3.182, 20.772], [1.291, 3.182, 13.424], [3.243, 3.182, 13.424], [3.881, 4.773, 12.505], [0.652, 4.773, 12.505], [1.291, 1.591, 16.179], [3.243, 1.591, 16.179], [3.881, 3.182, 15.261], [0.652, 3.182, 15.261], [1.291, 0.0, 18.935], [3.243, -0.0, 18.935], [3.881, 1.591, 18.016], [0.652, 1.591, 18.016], [1.291, 4.773, 21.691], [3.243, 4.773, 21.691], [3.881, 6.364, 20.772], [0.652, -0.0, 20.772], [6.472, 0.0, 13.424], [8.424, -0.0, 13.424], [9.062, 1.591, 12.505], [5.833, 1.591, 12.505], [6.472, 4.773, 16.179], [8.424, 4.773, 16.179], [9.062, 6.364, 15.261], [5.833, 0.0, 15.261], [6.472, 3.182, 18.935], [8.424, 3.182, 18.935], [9.062, 4.773, 18.016], [5.833, 4.773, 18.016], [6.472, 1.591, 21.691], [8.424, 1.591, 21.691], [9.062, 3.182, 20.772], [5.833, 3.182, 20.772], [6.472, 3.182, 13.424], [8.424, 3.182, 13.424], [9.062, 4.773, 12.505], [5.833, 4.773, 12.505], [6.472, 1.591, 16.179], [8.424, 1.591, 16.179], [9.062, 3.182, 15.261], [5.833, 3.182, 15.261], [6.472, 0.0, 18.935], [8.424, -0.0, 18.935], [9.062, 1.591, 18.016], [5.833, 1.591, 18.016], [6.472, 4.773, 21.691], [8.424, 4.773, 21.691], [9.062, 6.364, 20.772], [5.833, -0.0, 20.772]]}, "superlattice_after_relaxing": {"cell_A": [[10.362, 0.0, 0.0], [0.0, 6.364, 0.0], [0.0, 0.0, 22.609]], "symbols": ["In", "N", "Al", "N", "Al", "N", "In", "N", "In", "N", "Al", "N", "Al", "N", "In", "N", "Al", "N", "In", "N", "Al", "N", "Ga", "N", "Al", "N", "In", "N", "Al", "N", "Ga", "N", "In", "N", "Al", "N", "Al", "N", "In", "N", "In", "N", "Al", "N", "Al", "N", "In", "N", "Al", "N", "In", "N", "Al", "N", "Ga", "N", "Al", "N", "In", "N", "Al", "N", "Ga", "N", "Ga", "N", "Ga", "N", "Ga", "N", "Ga", "N", "Ga", "N", "Ga", "N", "Ga", "N", "Ga", "N", "Ga", "N", "Ga", "N", "Ga", "N", "Ga", "N", "Ga", "N", "Ga", "N", "Ga", "N", "Ga", "N", "Ga", "N", "Ga", "N", "Ga", "N", "Ga", "N", "Ga", "N", "Ga", "N", "Ga", "N", "Ga", "N", "Ga", "N", "Ga", "N", "Ga", "N", "Ga", "N", "Ga", "N", "Ga", "N", "Ga", "N", "Ga", "N"], "positions_A": [[1.361, 6.364, 1.986], [3.492, 6.364, 1.788], [4.011, 1.591, 0.923], [0.704, 1.591, 0.825], [1.269, 4.773, 4.903], [3.144, 4.773, 5.035], [3.905, 6.364, 3.889], [0.674, -0.0, 4.024], [1.361, 3.182, 1.986], [3.492, 3.182, 1.788], [4.011, 4.773, 0.923], [0.704, 4.773, 0.825], [1.269, 1.591, 4.903], [3.144, 1.591, 5.035], [3.905, 3.182, 3.889], [0.674, 3.182, 4.024], [6.451, 6.364, 2.024], [8.312, 0.0, 2.124], [8.98, 1.591, 0.949], [5.915, 1.591, 1.047], [6.518, 4.773, 4.839], [8.378, 4.773, 4.769], [9.044, 0.0, 3.896], [6.016, 6.364, 3.908], [6.451, 3.182, 2.024], [8.312, 3.182, 2.124], [8.98, 4.773, 0.949], [5.915, 4.773, 1.047], [6.518, 1.591, 4.839], [8.378, 1.591, 4.769], [9.044, 3.182, 3.896], [6.016, 3.182, 3.908], [1.355, 3.182, 7.801], [3.496, 3.182, 7.597], [3.986, 4.773, 6.719], [0.683, 4.773, 6.642], [1.168, 1.591, 10.695], [3.03, 1.591, 10.752], [3.889, 3.182, 9.694], [0.598, 3.182, 9.821], [1.355, 6.364, 7.801], [3.496, 6.364, 7.597], [3.986, 1.591, 6.719], [0.683, 1.591, 6.642], [1.168, 4.773, 10.695], [3.03, 4.773, 10.752], [3.889, 6.364, 9.694], [0.598, 0.0, 9.821], [6.408, 3.182, 7.738], [8.263, 3.182, 7.948], [8.964, 4.773, 6.79], [5.907, 4.773, 6.712], [6.508, 1.591, 10.563], [8.379, 1.591, 10.665], [8.987, 3.182, 9.728], [6.002, 3.182, 9.631], [6.408, 6.364, 7.738], [8.263, 0.0, 7.948], [8.964, 1.591, 6.79], [5.907, 1.591, 6.712], [6.508, 4.773, 10.563], [8.379, 4.773, 10.665], [8.987, 0.0, 9.728], [6.002, 6.364, 9.631], [1.257, -0.0, 13.397], [3.216, -0.0, 13.433], [3.833, 1.591, 12.504], [0.604, 1.591, 12.481], [1.278, 4.773, 16.147], [3.232, 4.773, 16.18], [3.865, 6.364, 15.257], [0.63, -0.0, 15.234], [1.293, 3.182, 18.897], [3.247, 3.182, 18.943], [3.881, 4.773, 18.014], [0.65, 4.773, 17.983], [1.349, 1.591, 21.649], [3.316, 1.591, 21.756], [3.891, 3.182, 20.782], [0.678, 3.182, 20.735], [1.257, 3.182, 13.397], [3.216, 3.182, 13.433], [3.833, 4.773, 12.504], [0.604, 4.773, 12.481], [1.278, 1.591, 16.147], [3.232, 1.591, 16.18], [3.865, 3.182, 15.257], [0.63, 3.182, 15.234], [1.293, -0.0, 18.897], [3.247, -0.0, 18.943], [3.881, 1.591, 18.014], [0.65, 1.591, 17.983], [1.349, 4.773, 21.649], [3.316, 4.773, 21.756], [3.891, 6.364, 20.782], [0.678, -0.0, 20.735], [6.422, -0.0, 13.33], [8.374, 0.0, 13.394], [9.018, 1.591, 12.49], [5.799, 1.591, 12.347], [6.456, 4.773, 16.133], [8.405, 4.773, 16.132], [9.035, 6.364, 15.22], [5.814, -0.0, 15.195], [6.474, 3.182, 18.924], [8.424, 3.182, 18.863], [9.057, 4.773, 17.958], [5.832, 4.773, 17.991], [6.451, 1.591, 21.716], [8.378, 1.591, 21.537], [9.074, 3.182, 20.687], [5.831, 3.182, 20.78], [6.422, 3.182, 13.33], [8.374, 3.182, 13.394], [9.018, 4.773, 12.49], [5.799, 4.773, 12.347], [6.456, 1.591, 16.133], [8.405, 1.591, 16.132], [9.035, 3.182, 15.22], [5.814, 3.182, 15.195], [6.474, -0.0, 18.924], [8.424, 0.0, 18.863], [9.057, 1.591, 17.958], [5.832, 1.591, 17.991], [6.451, 4.773, 21.716], [8.378, 4.773, 21.537], [9.074, 6.364, 20.687], [5.831, -0.0, 20.78]]}, "run_times": ["r²SCAN+rVV10 relaxation of the 32-atom cell in our DFT code (32 atoms): 44 s on 16 vCPUs (Intel Xeon).", "HSE06 levels of the 32-atom cell in our DFT code (32 atoms): 23 s on 16 vCPUs (AMD EPYC).", "r²SCAN+rVV10 relaxation of a random cell of 256 atoms in our DFT code, 6 runs (256 atoms): 166 to 825 s each on 32 vCPUs (AMD EPYC, Intel Xeon).", "HSE06 levels of a random cell of 256 atoms in our DFT code, 6 runs (256 atoms): 109 to 240 s each on 32 vCPUs (AMD EPYC, Intel Xeon)."]}